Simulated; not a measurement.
{"formula": "Ni2Fe3W(PO4)6", "space_group": "R3", "property": "orbital make-up of the electronic states", "method": {"name": "r²SCAN+U (U = 2.4 eV on Ni, 2.5 eV on Fe and 3 eV on W), with Löwdin's projections of the states", "program": "our DFT code", "known_error": "In our tests on eleven compounds of Cr to Ni, VASP's U, which acts on other orbitals than our DFT code's, gave the d states 1 to 9 points more of the valence edge, in one made the lowest empty state another band's, and moved the d states' centre up by up to 0.4 eV and the anion's p down by up to 0.6 in the five where those were compared, while another choice of orbitals often changes a share by 10 to 60% of itself."}, "notes": ["Our DFT code projects the states on free atoms' orbitals, made orthogonal by Löwdin's method, and our own script averages over energy, so counts and shares are approximate.", "A shell's centre is the mean energy of the middle 80% of its filled states, over all its element's atoms, and its marks are the means around their 10% and 90% points. Its count includes its share of the bonds, so a formally empty shell has one too.", "What a shell has below the lowest energy that is counted, as in the 2s bands of N, O and F, is left out, so its count can be short.", "Energies are from the valence-band top, and states are counted down to −12 eV. A shell may have gaps between its marks, so its centre is a mean and needn't be a level. Weight in a distant band can pull a mark far out, and the centre too.", "The U lowers the filled states of the shell that it acts on and raises the empty ones, so these figures depend on its size.", "The shares of the highest filled and the lowest empty state are means over any states that are degenerate with them. Those within 0.3 eV can differ, since a flatter band nearby can outweigh that state.", "The rest of the states lies in shells that aren't named, such as most elements' outer s, or in no orbital, as between the atoms. Most metals' empty p shells aren't projected on, so their neighbours' counts and shares take in part of that weight.", "These states are calculated without spin–orbit coupling, which would split W 5d.", "The remaining notes are on the crystal's structure and ground state.", "The gap in r²SCAN+U may be too narrow, but a U on Mo or W can also open a gap in a crystal that is really a metal.", "The magnetic orders were compared without spin–orbit coupling, which is strong on W, and can change which is lowest.", "r²SCAN+U can choose the wrong magnetic order, or give one to a crystal that really has none."], "caution": "The crystal's structure or ground state is in some doubt; see the notes after the results.", "structure": {"cell": {"a": 8.59, "c": 20.411}, "sites": [["Ni", "3a", 0, 0, -0.0018], ["Ni", "3a", 0, 0, 0.4956], ["Fe", "3a", 0, 0, 0.1394], ["Fe", "3a", 0, 0, 0.3513], ["Fe", "3a", 0, 0, 0.6385], ["W", "3a", 0, 0, 0.8516], ["P", "9b", 0.0048, 0.2959, 0.2443], ["P", "9b", 0.0345, 0.668, 0.4098], ["O", "9b", 0.001, 0.1987, 0.3064], ["O", "9b", 0.0104, 0.8104, 0.8062], ["O", "9b", 0.0121, 0.1793, 0.9176], ["O", "9b", 0.0177, 0.8349, 0.4221], ["O", "9b", 0.1415, 0.4648, 0.8496], ["O", "9b", 0.1442, 0.6793, 0.3508], ["O", "9b", 0.1673, 0.6824, 0.7358], ["O", "9b", 0.1674, 0.4854, 0.236]], "relaxed_in": "r²SCAN+U (U = 2.4 eV on Ni, 2.5 eV on Fe and 3 eV on W)", "starting_structure": "a calculated one from the Materials Project"}, "values": {"filled_shells": {"Ni 3d": {"electrons_per_atom": 8.2, "centre_eV": -3.82, "lower_mark_eV": -6.3, "upper_mark_eV": -2.3}, "Fe 3d": {"electrons_per_atom": 5.6, "centre_eV": -6.46, "lower_mark_eV": -8.5, "upper_mark_eV": -2.6}, "W 5d": {"electrons_per_atom": 3.3, "centre_eV": -5.16, "lower_mark_eV": -9.4, "upper_mark_eV": -0.2}, "P 3p": {"electrons_per_atom": 1.0, "centre_eV": -6.17, "lower_mark_eV": -8.3, "upper_mark_eV": -3.2}, "O 2p": {"electrons_per_atom": 5.1, "centre_eV": -3.99, "lower_mark_eV": -8.0, "upper_mark_eV": -1.5}}, "shares_within_0.3_eV_of_the_valence_band_top_percent": {"W 5d": 52, "O 2p": 39, "Fe 3d": 2, "P 3p": 1, "the rest": 6}, "shares_within_0.3_eV_of_the_conduction_band_bottom_percent": {"Fe 3d": 77, "O 2p": 10, "W 5d": 9, "P 3p": 1, "Ni 3d": 1, "the rest": 2}, "shares_of_the_highest_filled_state_percent": {"W 5d": 52, "O 2p": 39, "Fe 3d": 2, "P 3p": 1, "the rest": 6}, "shares_of_the_lowest_empty_state_percent": {"Fe 3d": 59, "W 5d": 25, "O 2p": 11, "P 3p": 2, "the rest": 3}}, "ground_state": {"method": "r²SCAN+U", "program": "our DFT code", "energy_above_hull_meV_per_atom": 29, "magnetic_order": "ferrimagnetic", "kind_of_order_is_decided_in_this_method": false}, "notes_on_the_results": {"notes": ["The remaining notes are on the crystal's structure and ground state.", "The magnetic order is undecided, since the lowest states are too close to rank with confidence.", "The electrons with a U may settle in several states, and this is the lowest that a search found in this cell.", "The ground state's band edges weren't searched for again with spin–orbit coupling, so its gap with that may be too wide."]}, "run_times": {"this_property": ["Our DFT code, r²SCAN+U single point with density of states (36 atoms, 4×4×4 k-mesh, 8×8×8 k-mesh for the density of states, spin-polarised): 3.5 min on 16 vCPUs (AMD EPYC)."]}}